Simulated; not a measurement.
{"guest": "Ru", "face": "Cu(111)", "about": "Ru in place of Cu, from the face inwards. That bears on whether it gathers at the face of a growing film of Cu, or is buried in it.", "method": "Plane-wave PAW DFT in VASP 6.6.1, with its usual datasets at 450 eV. rev-vdW-DF2 made the structures, from the proposals of the learned potential PET-MAD. RPBE, BEEF-vdW and r²SCAN+rVV10 are single points on those, with all lengths scaled to each one's own lattice. The face is an ideal one, in a small cell with no other defect, and energies are electronic unless they say otherwise. The slab is Cu54, 10.4 Å thick with its lowest 18 atoms held, in a cell of 0.51 nm² by 23.9 Å. Its k-mesh is 3×3 for structures and 7×7 for energies, which are extrapolated from a Gaussian smearing of 0.2 eV, and have a dipole correction. The slab's runs have no spin, and each state was tested for a magnet from one start in rev-vdW-DF2. Against rev-vdW-DF2's, lengths are +2.0% in RPBE, +1.6% in BEEF-vdW, -1.0% in r²SCAN+rVV10. The guest is counted from solid Ru, and the atom that it replaces from solid Cu.", "search": "One Cu atom was replaced in each of 3 of its planes. At each site, PET-MAD relaxed 32 starts up to 1.5 Å off the site, and DFT the lowest one or two that stayed within 2.4 Å of it and left the other atoms on theirs. Any structure in which whole planes of the film had slid was set aside, even if lower, since these values are for the unfaulted film. The guest may be lower between the atoms, on top of the face, or where a neighbour has filled the site, none of which is sought here, and nor is any barrier.", "known_errors": ["Our check against measurements, mostly quoted ones, had only lone atoms in pure metals, with no halogen and only two on a lattice site. It added the interstitials' zero-point energies. For the deepest H's energy against the enthalpy of solution in the bulk, in 14 cases (H), rev-vdW-DF2 was off by a mean 0.11 eV (24% of their mean size), and by 21% in the changes between them, which met our mark. The first figure is 42% in RPBE, 52% in BEEF-vdW and 23% in r²SCAN+rVV10. For the face's state against the deepest, beside the enthalpy of segregation, in 15 cases (C, S, Si and H), rev-vdW-DF2 was off by a mean 0.29 eV (23% of their mean size), and by 56% in the changes between them, which missed our mark. The first figure is 25% in RPBE, 25% in BEEF-vdW and 30% in r²SCAN+rVV10. Those on a lattice site were off by 0.70 eV (50%) and 0.75 eV (79%), against measurements that we had marked beforehand as weak.", "In random samples, the differences between a case's states and tops moved by a mean 0.01 eV (1% of their mean size) and at most 0.10 eV, in 174 cases, with two more k-points each way in rev-vdW-DF2. Lone atoms' formation energies then moved by a mean 0.01 eV (1% of their mean size) and at most 0.14 eV, in 171 cases. The Bader charges' grid wasn't tested.", "Our DFT code, a second code with its own datasets, differed on the energies between states and tops by a mean 0.02 eV (1% of their mean size) and at most 0.14 eV, in 122 cases, and in r²SCAN+rVV10 by a mean 0.02 eV (1% of their mean size) and at most 0.15 eV, in 122 cases. It didn't repeat the formation energies.", "On lattice sites, a larger slab moved those differences in rev-vdW-DF2 by a mean 0.11 eV (13% of their mean size) and at most 0.53 eV, in 18 cases, and the formation energies by a mean 0.09 eV (5% of their mean size) and at most 0.59 eV, in 20 cases.", "Between the atoms, a larger slab moved those differences in rev-vdW-DF2 by a mean 0.08 eV (4% of their mean size) and at most 0.37 eV, in 9 cases, and the formation energies by a mean 0.05 eV (4% of their mean size) and at most 0.20 eV, in 9 cases.", "With three times the starts, on the same potential, 1 of 119 states and 1 of 15 tops were new or over 0.05 eV lower."], "sites": [{"site_under_the_outermost_atoms_Å": 0.0, "the_guest_lies": "in the site", "formation_energy_eV": {"rev-vdW-DF2": 1.43, "RPBE": 1.34, "BEEF-vdW": 1.36, "r²SCAN+rVV10": 1.38, "range": "0.09 eV, 7% of their mean size", "signs": "agree"}, "energy_over_that_at_4.1_Å_eV": {"rev-vdW-DF2": 0.45, "RPBE": 0.41, "BEEF-vdW": 0.46, "r²SCAN+rVV10": 0.38, "range": "0.08 eV, 19% of their mean size", "signs": "agree"}, "in_rev-vdW-DF2": {"move_off_the_site_Å": 0.01, "height_over_the_clean_face's_outermost_atoms_Å": -0.01, "nearest_neighbours_Å": {"Cu": [2.54, 2.54, 2.54, 2.56, 2.56, 2.56, 2.56, 2.56, 2.56]}, "bader_charge_e": -0.2, "largest_move_of_a_film_atom_Å": 0.03, "it_and_its_neighbours_Å": "Ru 0.00 0.00 -0.01; Cu -1.28 0.74 -2.08; Cu 0.00 -1.48 -2.08; Cu 1.28 0.74 -2.08; Cu -2.56 0.00 0.03; Cu -1.28 -2.22 0.03; Cu 1.28 2.21 0.03; Cu 2.56 0.00 0.03; Cu -1.28 2.21 0.03; Cu 1.28 -2.22 0.03"}}, {"site_under_the_outermost_atoms_Å": 2.1, "the_guest_lies": "in the site", "formation_energy_eV": {"rev-vdW-DF2": 1.16, "RPBE": 1.08, "BEEF-vdW": 1.07, "r²SCAN+rVV10": 1.18, "range": "0.11 eV, 10% of their mean size", "signs": "agree"}, "energy_over_that_at_4.1_Å_eV": {"rev-vdW-DF2": 0.17, "RPBE": 0.16, "BEEF-vdW": 0.17, "r²SCAN+rVV10": 0.18, "range": "0.02 eV, 12% of their mean size", "signs": "agree"}, "in_rev-vdW-DF2": {"move_off_the_site_Å": 0.04, "height_over_the_clean_face's_outermost_atoms_Å": -2.02, "nearest_neighbours_Å": {"Cu": [2.54, 2.54, 2.54, 2.57, 2.57, 2.57, 2.57, 2.57, 2.57, 2.59, 2.59, 2.59]}, "bader_charge_e": -0.2, "largest_move_of_a_film_atom_Å": 0.04, "it_and_its_neighbours_Å": "Ru 0.00 0.00 -2.02; Cu 0.00 1.49 0.04; Cu 1.29 -0.75 0.04; Cu -1.29 -0.75 0.04; Cu -2.57 0.00 -2.06; Cu -1.28 2.23 -2.06; Cu 2.57 0.00 -2.06; Cu 1.28 2.23 -2.06; Cu -1.29 -2.23 -2.06; Cu 1.29 -2.23 -2.06; Cu -1.28 0.74 -4.15; Cu 0.00 -1.48 -4.15; Cu 1.28 0.74 -4.15"}}, {"site_under_the_outermost_atoms_Å": 4.1, "the_guest_lies": "in the site", "formation_energy_eV": {"rev-vdW-DF2": 0.98, "RPBE": 0.92, "BEEF-vdW": 0.9, "r²SCAN+rVV10": 1.0, "range": "0.10 eV, 11% of their mean size", "signs": "agree"}, "in_rev-vdW-DF2": {"move_off_the_site_Å": 0.04, "height_over_the_clean_face's_outermost_atoms_Å": -4.11, "nearest_neighbours_Å": {"Cu": [2.57, 2.57, 2.57, 2.57, 2.57, 2.57, 2.57, 2.57, 2.57, 2.59, 2.59, 2.59]}, "bader_charge_e": -0.22, "largest_move_of_a_film_atom_Å": 0.05, "it_and_its_neighbours_Å": "Ru 0.00 0.00 -4.11; Cu 2.57 0.00 -4.13; Cu 1.28 -2.22 -4.13; Cu 1.28 2.22 -4.13; Cu -1.28 2.22 -4.13; Cu -2.57 0.00 -4.13; Cu -1.29 -2.22 -4.13; Cu 1.28 -0.74 -2.01; Cu 0.00 1.48 -2.01; Cu -1.28 -0.74 -2.01; Cu 0.00 -1.48 -6.24; Cu 1.28 0.74 -6.24; Cu -1.28 0.74 -6.24"}}], "run_times": ["rev-vdW-DF2 single points on a crystal at several volumes in VASP, 2 runs (1 to 2 atoms): 370 to 406 s each on 16 vCPUs (AMD EPYC).", "RPBE single points on a crystal at several volumes in VASP, 2 runs (1 to 2 atoms): 24 to 45 s each on 16 vCPUs (AMD EPYC).", "BEEF-vdW single points on a crystal at several volumes in VASP, 2 runs (1 to 2 atoms): 333 to 384 s each on 16 vCPUs (AMD EPYC).", "r²SCAN+rVV10 single points on a crystal at several volumes in VASP, 2 runs (1 to 2 atoms): 81 to 132 s each on 16 vCPUs (AMD EPYC).", "a search with the learned potential PET-MAD, 4 runs (54 atoms): 42 to 53 s each on 16 vCPUs (AMD EPYC, Intel Xeon).", "rev-vdW-DF2 relaxation of a slab in VASP, with the learned potential PET-MAD choosing the steps, 5 runs (54 atoms): 520 to 714 s each on 16 vCPUs (AMD EPYC, Intel Xeon).", "rev-vdW-DF2 single point on a slab in VASP, with Bader's charges by critic2, 4 runs (54 atoms): 702 to 1,182 s each on 16 vCPUs (AMD EPYC).", "RPBE, BEEF-vdW and r²SCAN+rVV10 single points on a slab in VASP, 4 runs (54 atoms): 4,961 to 6,897 s each on 16 vCPUs (AMD EPYC, Intel Xeon).", "rev-vdW-DF2 test for spin in VASP, 4 runs (54 atoms): 914 to 2,082 s each on 16 vCPUs (AMD EPYC, Intel Xeon)."]}